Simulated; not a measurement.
{"material": "amorphous In₈₁Ge₁₉ oxide", "nominal_atomic_percent": {"Ge": 7.32, "In": 31.21, "O": 61.46}, "how_its_cells_were_made": "The learned potential PET-MAD-S 1.6 cooled 6 melts of about 102 atoms (starting temperature 3000 to 3500 K) at 67 to 77 K/ps, with its pressure corrected to DFT's, to 45% of their starting temperature, and then to 300 K in a few ps. VASP, in r²SCAN+rVV10 without spin, then relaxed each glass's atoms and volume at 0 K. Springs kept the hot anions from pairing. So fast a quench leaves more disorder than a real glass has, and the composition may really crystallise or unmix.", "cell": "Number 2 of 6. One cell's values scatter about the glass's.", "atoms_in_the_cell": {"Ge": 8, "In": 32, "O": 64}, "structure": {"method": "A learned potential's quench, last relaxed in r²SCAN+rVV10 by our DFT code.", "cubic_cell_side_angstrom": 11.035, "positions_angstrom": {"Ge": [[7.94, 1.14, 9.08], [3.33, 7.98, 10.37], [0.01, 3.27, 5.5], [6.43, 6.3, 4.77], [8.05, 2.83, 0.82], [8.78, 8.62, 0.39], [1.49, 5.64, 0.14], [1.5, 1.41, 10.73]], "In": [[8.09, 3.51, 3.94], [5.32, 1.11, 7.25], [10.27, 3.72, 9.31], [8.68, 8.55, 3.69], [2.25, 2.34, 7.34], [0.02, 5.96, 3.64], [8.41, 0.69, 5.59], [4.61, 7.4, 7.47], [3.14, 4.84, 3.81], [7.56, 0.12, 2.38], [11.01, 3.23, 2.03], [7.67, 9.05, 7.24], [5.02, 4.68, 1.28], [1.52, 5.57, 6.64], [4.86, 4.19, 6.56], [5.15, 1.92, 3.64], [1.78, 0.61, 4.31], [7.27, 6.22, 9.38], [10.78, 10.76, 2.06], [2.17, 8.42, 4.09], [5.21, 9.51, 4.81], [5.55, 7.72, 1.84], [10.67, 8.86, 6.13], [2.45, 9.91, 7.34], [10.62, 10.76, 9.17], [3.59, 10.53, 1.92], [10.56, 7.36, 9.17], [4.1, 4.81, 9.35], [8.41, 5.8, 1.39], [4.98, 1.7, 10.87], [5.89, 9.66, 9.98], [9.07, 5.94, 6.7]], "O": [[9.0, 4.08, 0.08], [3.64, 8.66, 6.04], [4.09, 6.19, 2.28], [1.96, 6.38, 4.58], [3.45, 8.87, 8.87], [0.76, 1.41, 2.67], [0.07, 6.96, 7.16], [3.83, 0.33, 3.92], [0.89, 1.72, 5.8], [7.22, 1.53, 3.96], [0.36, 5.51, 9.81], [4.48, 6.73, 10.23], [8.72, 4.79, 8.42], [6.53, 6.04, 0.54], [3.09, 6.01, 7.87], [5.38, 3.65, 10.6], [1.66, 9.95, 2.66], [7.33, 1.75, 7.58], [4.08, 2.99, 8.19], [8.97, 10.28, 1.14], [6.95, 3.59, 2.01], [2.84, 4.59, 11.01], [6.46, 10.55, 6.17], [10.07, 9.03, 10.26], [4.24, 9.12, 0.41], [9.27, 7.72, 1.9], [6.14, 7.69, 5.81], [5.53, 0.7, 1.69], [9.36, 10.4, 6.89], [5.74, 5.5, 8.0], [2.81, 4.0, 5.85], [0.86, 3.8, 3.92], [9.45, 4.72, 2.85], [6.73, 9.43, 3.29], [1.35, 9.9, 5.44], [1.5, 1.16, 8.97], [7.57, 5.06, 5.35], [9.11, 1.94, 1.9], [6.19, 8.23, 8.55], [7.02, 6.73, 3.19], [7.83, 10.43, 9.2], [9.64, 1.6, 9.18], [4.92, 5.45, 4.9], [8.65, 7.44, 8.15], [7.29, 1.72, 10.69], [10.5, 5.04, 5.5], [4.05, 3.37, 2.7], [10.95, 7.99, 4.06], [0.75, 5.33, 1.69], [4.1, 8.76, 3.16], [8.87, 6.89, 10.64], [0.5, 0.04, 0.08], [5.43, 2.48, 5.63], [0.57, 2.89, 11.01], [3.36, 0.61, 6.75], [0.6, 9.35, 8.09], [9.42, 2.56, 5.25], [3.05, 1.13, 0.49], [5.19, 0.42, 9.28], [1.77, 7.43, 10.97], [9.31, 10.6, 3.84], [8.77, 7.91, 5.63], [6.97, 8.78, 0.48], [0.5, 3.68, 7.39]]}}, "density": {"method": "The volume that VASP's r²SCAN+rVV10 gave after the learned potential's quench.", "known_error": "It was 4% from the measured density (root mean square) in 45 oxide glasses and dense films.", "g_per_cm3": 6.52}, "thermal_conductivity": {"method": "Calculated by the harmonic theory of Allen and Feldman, in r²SCAN+rVV10 without spin, by our plane-wave PAW DFT code. That relaxed the cell's atoms again at its volume, to 0.003 eV/Å, and found its force constants by perturbation theory, at 500 eV and Γ. They were interpolated to 4×4×4 wavevectors, with the long-ranged forces of the Born charges. A mode's diffusivity sums its couplings to the others by the heat flux, and we gave that sum's delta function a Gaussian's standard deviation of 0.97 meV, which is four spacings of the lower half of the modes. The modes have Bose–Einstein statistics, and the structure is frozen at every temperature. Anharmonicity, the long free paths of sound waves, any electrons' heat and a film's interfaces are left out.", "known_error": "It usually reads low, and it failed its check on films. For about 55 bulk oxide glasses at room temperature, it gave a median 0.8 of the measured value, and 0.65 to 1.1 for eight in ten. About a quarter of those were measured as diffusivities, which we multiplied by our own heat capacities. For 19 oxide and nitride films the median was 0.8 too, but that range was 0.5 to 1.6, and it predicted the changes between one laboratory's films no better than assuming none. In–Zn and In–Ga–Zn oxides read 0.45 to 0.75, and no oxide of Hf or Zr could be checked. Other temperatures are nearly unchecked, and the cold values can be much lower still, as Si₃N₄'s was at 100 K.", "at_300_k_w_per_m_k": 0.751, "along_x_y_and_z_at_300_k_w_per_m_k": [0.753, 0.738, 0.761], "by_temperature_w_per_m_k": {"100 K": 0.43, "150 K": 0.563, "200 K": 0.652, "250 K": 0.711, "300 K": 0.751, "400 K": 0.799, "500 K": 0.825, "600 K": 0.84}}, "dielectric_response": {"method": "Perturbation theory in r²SCAN+rVV10 by our DFT code, on a shifted 2×2×2 mesh, with the ions' part from the harmonic modes at Γ. One soft mode can dominate that part in a cell.", "known_error": "These weren't themselves checked against measurements. In 356 oxide cells both constants were a median 2% above those of a method in VASP, whose static constant erred by about 25% against measured oxides. That one was 1.6 to 1.8 times too high for five of nine films with much La or Zr, and only 0.4 to 0.6 of the four highest measured constants, those of Nb₂O₅, SrTa₂O₆, LaLuO₃ and a bismuth borate.", "electronic_dielectric_constant": 4.26, "static_dielectric_constant": 15.7, "mean_born_charges_e": {"Ge": 3.44, "In": 3.31, "O": -2.08}}, "run_times": ["r²SCAN+rVV10 relaxation, perturbation theory with a field and Allen–Feldman sums in our DFT code (104 atoms): 750 s on 16 vCPUs (AMD EPYC)."]}